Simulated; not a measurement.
{"formula": "PbRuO3", "space_group": "Pnma", "property": "magnetocrystalline anisotropy and orbital moments", "method": {"name": "r²SCAN with spin–orbit coupling, by second variation with a local stand-in for r²SCAN's exchange–correlation kernel in the spins' response", "program": "dft", "known_error": "On 20 ferromagnetic metals in our tests, given their measured structures and orders, it had the measured easy direction for 15 and the anisotropy constant within a factor of two for 10, but another order can reverse its sign."}, "notes": ["These values belong to the calculated collinear order, which may well not be the real one, and another order would have others.", "The finest k-mesh has 1,960 points, with 140 empty bands and a smearing of 0.1 eV.", "An element's sites are numbered as they come in the structure.", "The remaining notes are on the crystal's structure and ground state.", "Without a U, r²SCAN can turn an insulating oxide or halide with moments into a metal.", "The magnetic orders were compared without spin–orbit coupling, which is strong on Ru, and can change which is lowest.", "r²SCAN can give a metal moments that are too large, or that the real one lacks, and can choose the wrong order."], "values": {"anisotropy_constant_MJ_per_m3": null}, "structure": {"cell": {"a": 5.58, "b": 7.862, "c": 5.642}, "sites": [["Pb", "4c", 0.0124, 0.25, 0.4928], ["Ru", "4a", 0, 0, 0], ["O", "4c", -0.0035, 0.25, 0.9383], ["O", "8d", 0.2305, 0.5353, 0.7308]], "relaxed_in": "r²SCAN", "starting_structure": "a calculated one from the Materials Cloud three-dimensional crystals database, as copied in the data set Massive Atomic Diversity"}, "ground_state": {"method": "r²SCAN", "program": "dft", "energy_above_hull_meV_per_atom": 103, "magnetic_order": "ferromagnetic"}, "notes_on_the_results": {"notes": ["None of the figures below is given as a value, since it is an oxide or a halide that comes out as a metal, which is often false and then spoils the anisotropy.", "Spin–orbit coupling is added to the collinear state by second variation. In r²SCAN the spin moments within atomic spheres are Ru 1.11, O1 0.19, O2 0.16 μB. The net spin moment gives μ₀M = 0.38 T.", "The easiest direction comes out as c. Spins along b cost 0.215 meV per magnetic atom more, and along a, the hardest, 0.290. The barrier between the first two is K = 0.56 MJ/m³, to within about 0.21 from the k-points and their smearing.", "Orbital moments within atomic spheres, in second variation, with the spins along c and then along b, and positive where parallel to the atom's spin: Ru 0.028 and 0.027; O1 0.006 and 0.001; O2 0.003 and 0.006 μB.", "The remaining notes are on the crystal's structure and ground state.", "Another structure of this formula, one built by analogy with a form of PbOsO₃, in space group Fd-3m, lies 37 meV per atom below the crystal."]}, "run_times": {"this_property": ["r²SCAN single point with force-theorem magnetic anisotropy, 2 runs (20 atoms, 245 k-points, spin-polarised): 74 s and 4.4 min (1,960-point k-mesh for the non-self-consistent bands) on 16 vCPUs (AMD EPYC).", "pymatgen, Ewald sums of magnetic dipoles: 1 s on 4 vCPUs (AMD EPYC).", "Together these used 90 vCPU-minutes."]}}